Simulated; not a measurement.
{"step": "OC(O)C(O)O* → OC(O)CO* + O*", "face": "Cu(111)", "about": "Part of a network of reactions for the thermal atomic layer deposition of Cu on itself. The slab was cut from the crystal at rev-vdW-DF2's lattice (a = 3.608 Å), and is 6.2 Å thick, with its lowest 50% of atoms held. In rev-vdW-DF2's tests of this slab with Cl, CO and an adatom, a finer k-mesh than the energies' moved an energy of adsorption by up to 0.02 eV (1.4%), a wider cell (where the site was the same) by 0.03 eV (2.2%), and more held layers by 0.04 eV (3.0%), where the percentages are of those energies' mean size.", "method": "Plane-wave PAW DFT in our DFT code. rev-vdW-DF2 made the structures and vibrations, from starts that learned potentials proposed, and r²SCAN+rVV10, optB88-vdW and RPBE are single points on those structures. optB88-vdW is close kin to rev-vdW-DF2, so their agreement shows little, and RPBE has no dispersion, so it binds large fragments too weakly. A star marks what is adsorbed. Each fragment is alone in its cell on a clean face, where a film that grows is crowded and rough. Energies are electronic, with no zero-point energy unless they say so. The slab is Cu64, with its lowest 32 atoms held, in a cell of 0.90 nm² by 22.5 Å, with a dipole correction. Its k-mesh is 2×2 shifted for structures and 4×4 shifted for energies, which are extrapolated from a Gaussian smearing of 0.2 eV. Each energy had a search for lower electronic states. rev-vdW-DF2's also tested for a magnet, and the other methods have spin only where it found one. Wavenumbers are with the slab held still, so by the reduced mass the stretch of a bond to one of its atoms is too low, by up to about half where that atom is much the lighter. Reactants and products are each at their lowest found, and apart, from runs that aren't among those timed here. Atoms count as bonded within 1.22 times the sum of their covalent radii plus 0.1 Å, and hollows of different stacking aren't told apart.", "search": "The learned potential PET-MAD began 18 scans and 40 guesses with the bonds half made, and refined the lowest, which it also tried at 24 other places. Another learned potential climbed from 32 copies of the lowest tops. DFT tried 4 of the lowest paths, and a lower one may exist. Moves between sites and conformers are taken to be faster than the step. One calculator jumped between all these structures, which is the likely cause of any warning on its trajectory's energy.", "known_errors": ["Against 15 barriers of small molecules on Ru, Rh, Ir and NiAl, derived from measurements (three are those of functionals that match molecular beams, one of them RPBE), the mean absolute error was 0.41 eV (46% of the mean size) in rev-vdW-DF2, 0.50 (55%) in r²SCAN+rVV10, 0.35 (39%) in optB88-vdW and 0.16 (18%) in RPBE. On average rev-vdW-DF2 put the 7 from the gas 0.56 eV (77%) too low, the 5 splittings on the surface 0.29 eV (31%) too low and the 3 recombinations 0.28 eV (22%) too high. In rev-vdW-DF2, 29 differences between them of over 0.2 eV (0.87 on average) were 58% off, and 86% had the right sign. So rev-vdW-DF2 missed our pass mark (0.2 eV and 25%, with differences under 50% off and 85% right in sign). RPBE met it. Trends between faces are barely tested. No measured case had a halogen, a precursor or a large ligand, or was on Mo or a silicide.", "No measured case had B, Si, P, a bare cluster or a C–C scission, and the error in an energy of formation grows with each atom.", "A random 162 steps were searched again on PET-MAD alone, about three times as hard and from another seed. In rev-vdW-DF2 its top was over 0.1 eV lower (about 14% of a typical barrier) in 24, and that much higher in 11. Only 10 of the lower ones were converged saddles that lead to the products, and those were at most 0.5 eV lower.", "As a test of the program alone, VASP made r²SCAN+rVV10 single points on the same structures for 1099 steps of smaller fragments without spin. Its barriers differed from our DFT code's by a mean 0.004 eV (0.6% of their mean size), and by at most 0.03."], "outcome": "The top is a saddle that was converged on DFT's forces, with a negative curvature along its mode. DFT relaxations from its two sides gave the structures before and after it. Those could stop at 0.05 eV/Å, so either may be a shelf and no true minimum.", "top_above_the_reactants_eV": {"rev-vdW-DF2": 1.22, "r²SCAN+rVV10": 1.27, "optB88-vdW": 1.21, "RPBE": 1.31, "range": "0.10 eV, 8% of their mean size (0.06 eV without RPBE)"}, "reaction_energy_eV": {"rev-vdW-DF2": 0.93, "r²SCAN+rVV10": 0.92, "optB88-vdW": 0.93, "RPBE": 0.97, "range": "0.05 eV, 5% of their mean size (0.01 eV without RPBE)", "signs": "agree"}, "rates": {"about": "By transition-state theory, at kT/h over the highest in free energy of the top and the two sides, with no tunnelling, diffusion or count of equivalent paths. Where two fragments meet, a constant is per site, and is to be multiplied by both coverages. The adsorbate's atoms vibrate harmonically on a rigid slab, with imaginary modes and those under 50 cm⁻¹ raised to that, which understates the entropy of what is loosely bound.", "°C": [200, 300, 400], "forward": {"rev-vdW-DF2_zero_point_change_to_the_top_eV": -0.07, "rev-vdW-DF2_prefactor_over_the_top_at_300_°C_per_s": "2.5e+12", "log10_rate_constant_per_s": {"rev-vdW-DF2": [0.1, 2.3, 3.8], "r²SCAN+rVV10": [-0.4, 1.9, 3.5], "optB88-vdW": [0.1, 2.3, 3.9], "RPBE": [-0.9, 1.5, 3.1], "range": [1.0, 0.8, 0.8], "range_without_RPBE": [0.5, 0.4, 0.4]}}, "backward": {"rev-vdW-DF2_zero_point_change_to_the_top_eV": -0.01, "rev-vdW-DF2_prefactor_over_the_top_at_300_°C_per_s": "1.8e+12", "log10_rate_constant_per_s": {"rev-vdW-DF2": [9.2, 9.8, 10.2], "r²SCAN+rVV10": [8.6, 9.3, 9.7], "optB88-vdW": [9.2, 9.8, 10.2], "RPBE": [8.7, 9.3, 9.8], "range": [0.6, 0.5, 0.5], "range_without_RPBE": [0.6, 0.5, 0.5]}}}, "in_rev-vdW-DF2": {"apart": {"OC(O)C(O)O*": "O to 2 Cu (×2); O to 1 Cu", "O*": "O to 3 Cu", "OC(O)CO*": "C to 1 Cu; O to 1 Cu (×2)"}, "along_the_path": {"before": {"eV_against_the_top_on_the_structures_mesh": -1.23, "parting_C2–O3_Å": 1.37, "bonded": "O to 3 Cu; O to 1 Cu (×2)"}, "top": {"eV_against_the_top_on_the_structures_mesh": 0.0, "parting_C2–O3_Å": 2.17, "bonded": "C to 1 Cu; O to 3 Cu; O to 1 Cu (×2)"}, "after": {"eV_against_the_top_on_the_structures_mesh": -0.04, "parting_C2–O3_Å": 2.56, "bonded": "C to 1 Cu; O to 3 Cu; O to 1 Cu (×2)"}}, "at_the_top": {"bonds_to_the_slab_Å": {"C2–Cu(s)": [2.12], "O3–Cu(s)": [1.89, 1.9, 1.97], "O5–Cu(s)": [2.13], "O6–Cu(s)": [2.09]}, "own_bonds_Å": {"O1–C2": 1.17, "C2–C4": 1.58, "C4–O5": 1.26, "C4–O6": 1.25}, "bader_charge_e": -1.47, "bader_charges_e": {"O1": -1.04, "C2": 1.02, "O3": -0.92, "C4": 1.69, "O5": -1.11, "O6": -1.11}, "work_function_eV": {"clean": 5.02, "with_it": 5.57}, "d_band_centre_of_the_bonded_atoms_when_clean_eV": -2.44, "largest_move_of_a_slab_atom_Å": 0.14, "wavenumbers_cm-1": "102i 72 99 148 177 194 203 298 353 371 398 515 555 669 711 1169 1578 1848", "structure_Å": "O1 0.00 0.00 2.97; C2 -0.43 0.75 2.18; O3 -2.10 -0.22 1.19; C4 -0.73 2.30 2.19; O5 0.34 2.97 2.15; O6 -1.93 2.64 2.11; Cu(s) -0.64 0.51 0.09; Cu(s) -2.02 -1.77 0.08; Cu(s) -3.40 0.57 0.06; Cu(s) 0.61 2.78 0.04; Cu(s) -2.09 2.80 0.03"}}, "run_times": ["a search for a fragment's poses with the learned potential PET-MAD (70 atoms): 641 s on 16 vCPUs (Intel Xeon).", "a search for a step's saddles with the learned potential PET-MAD (70 atoms): 989 s on 16 vCPUs (Intel Xeon).", "rev-vdW-DF2 search for a saddle and its ends in our DFT code, with the learned potential PET-MAD choosing the steps, 2 runs (70 atoms): 640 to 688 s each on 16 vCPUs (AMD EPYC, Intel Xeon).", "rev-vdW-DF2 relaxation of a slab in our DFT code (64 atoms): 33 s on 16 vCPUs (AMD EPYC).", "rev-vdW-DF2 single point on a slab in our DFT code, with a search for lower electronic states, 3 runs (64 to 70 atoms): 61 to 339 s each on 16 vCPUs (AMD EPYC, Intel Xeon).", "r²SCAN+rVV10 single point on a slab in our DFT code, with a search for lower electronic states, 2 runs (64 to 70 atoms): 156 to 209 s each on 16 vCPUs (AMD EPYC).", "optB88-vdW single point on a slab in our DFT code, with a search for lower electronic states, 2 runs (64 to 70 atoms): 51 to 53 s each on 16 vCPUs (AMD EPYC).", "RPBE single point on a slab in our DFT code, with a search for lower electronic states, 2 runs (64 to 70 atoms): 42 to 130 s each on 16 vCPUs (AMD EPYC, Intel Xeon).", "searches for saddles and their ends with a learned potential, and not DFT (70 atoms): 41 s on one shared H100.", "rev-vdW-DF2 force constants of an adsorbate by finite differences in our DFT code (70 atoms): 477 s on 16 vCPUs (AMD EPYC)."]}